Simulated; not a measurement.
{"formula": "AgNiF6", "space_group": "R-3", "property": "Bader charges", "method": {"name": "r²SCAN+U (U = 2.4 eV on Ni), with Bader's analysis of the density", "program": "our DFT code", "known_error": "In our tests on over 100 crystals, our DFT code's and VASP's mean charges of an element differed by 0.01 e in the median, and by about 0.3 e at most, in perchlorates, where our DFT code's match a calculation with all the electrons."}, "notes": ["Sites are numbered by element in the order of the structure's list, and are given only where an element's atoms differ by 0.05 e or more.", "A range is over the atoms of one site, which the magnetic order or its distortion makes unlike.", "A Bader charge is not an oxidation state: in a salt it's usually smaller, and in an alloy it also counts how the atoms share the space.", "Our own script averages the atoms' charges, and gives any maximum of the density on a bond between two like atoms of a non-metal or metalloid to those atoms.", "The remaining notes are on the crystal's structure and ground state.", "r²SCAN+U can choose the wrong magnetic order, or give one to a crystal that really has none."], "caution": "The crystal's structure or ground state is in some doubt; see the notes after the results.", "structure": {"cell": {"a": 4.978, "c": 13.707}, "sites": [["Ag", "3a", 0, 0, 0], ["Ni", "3b", 0, 0, 0.5], ["F", "18f", 0.0247, 0.3693, 0.2453]], "relaxed_in": "r²SCAN+U (U = 2.4 eV on Ni)", "starting_structure": "a calculated one from the Alexandria database"}, "values": {"mean_charges_e": {"Ag": 1.6, "Ni": 1.76, "F": -0.56}, "charges_of_unlike_sites_e": {"Ni": {"from": 1.67, "to": 1.85}}, "mean_basin_volumes_Å3": {"Ag": 12.6, "Ni": 6.9, "F": 13.1}}, "ground_state": {"method": "r²SCAN+U", "program": "our DFT code", "energy_above_hull_meV_per_atom": 26, "magnetic_order": "ferrimagnetic", "kind_of_order_is_decided_in_this_method": false}, "notes_on_the_results": {"notes": ["The remaining notes are on the crystal's structure and ground state.", "The magnetic order is undecided, since the states that were compared may fill their orbitals differently.", "In its magnetic order, a distortion shifts atoms by up to 0.06 Å, which is averaged out in the structure that is given.", "The crystal has moments on Ag, which has no U, and in our tests on such compounds the gap in r²SCAN+U was typically a third of HSE06's."]}, "run_times": {"this_property": ["Our DFT code, r²SCAN+U single point with Bader charges (32 atoms, 112 k-points, spin-polarised): 2.7 min on 16 vCPUs (AMD EPYC)."]}}